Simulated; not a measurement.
{"formula": "C7H4FO5PZn2", "space_group": "P2_1/c", "property": "refractive index and optical absorption", "method": {"name": "r²SCAN+rVV10 by independent particles, moved to HSE06's gap, without excitons, local fields, phonons or spin–orbit coupling", "program": "dft", "known_error": "In our tests on 54 crystals with direct gaps over 1.2 eV, it missed the refractive index measured below the gap by 3% on average, while Abbe numbers were about a quarter too high, and absorption near the edge was often only half the measured."}, "notes": ["Local fields, which are strong in a molecule or a molecular ion, would lower the index most along its bonds, and can halve the birefringence, though they hardly changed a carbonate's.", "Coordinates of k are in the reciprocal axes of the conventional cell.", "The remaining notes are on the crystal's structure and ground state.", "The gap in r²SCAN+rVV10 is typically 20 to 30% too narrow, by our tests."], "structure": {"cell": {"a": 5.722, "b": 19.271, "c": 8.257, "beta": 100.92}, "sites": [["Zn", "4e", 0.1539, 0.0051, 0.3616], ["Zn", "4e", 0.2447, 0.0281, 0.9607], ["H", "4e", 0.0731, 0.1405, 0.4247], ["H", "4e", 0.1971, 0.2374, 0.9157], ["H", "4e", 0.3736, 0.1949, 0.1639], ["H", "4e", 0.499, 0.6815, 0.8402], ["C", "4e", 0.0168, 0.2473, 0.3622], ["C", "4e", 0.0674, 0.6287, 0.7121], ["C", "4e", 0.0538, 0.6786, 0.1342], ["C", "4e", 0.1437, 0.7024, 0.7114], ["C", "4e", 0.2853, 0.6594, 0.2062], ["C", "4e", 0.3761, 0.7213, 0.7838], ["C", "4e", 0.4457, 0.7098, 0.2815], ["P", "4e", 0.3838, 0.5715, 0.1947], ["O", "4e", 0.1496, 0.1145, 0.8444], ["O", "4e", 0.173, 0.5293, 0.0997], ["O", "4e", 0.2242, 0.5844, 0.7699], ["O", "4e", 0.4069, 0.0721, 0.3929], ["O", "4e", 0.4539, 0.5406, 0.371], ["F", "4e", 0.0275, 0.0411, 0.1222]], "relaxed_in": "r²SCAN+rVV10", "starting_structure": "a measured one from the Crystallography Open Database"}, "values": {"refractive_index_at_long_wavelengths": 1.74, "electronic_permittivity": 3.03, "refractive_index_at_589_nm": 1.78, "refractive_index_at_589_nm_by_polarisation": {"at 16° from c": 1.57, "at 27° from a": 1.86, "along b": 1.91}, "birefringence_at_long_wavelengths": 0.297, "birefringence_at_589_nm": 0.343, "abbe_number": 24, "onset_of_direct_absorption_at_1_per_μm_eV": 4.67, "onset_above_band_gap_eV": 0.0, "onset_of_direct_absorption_at_10_per_μm_eV": 4.72, "direct_absorption_at_589_nm_per_μm": 0, "efficiency_of_an_ideal_solar_cell_0.5_μm_thick_by_direct_absorption_percent": 0.0}, "ground_state": {"method": "r²SCAN+rVV10", "program": "dft", "energy_above_hull_meV_per_atom": 172, "magnetic_order": "none"}, "notes_on_the_results": {"notes": ["Every transition is moved up by 0.76 eV, which makes the least direct gap 4.67 eV, as in HSE06. That is also its band gap.", "The transition across r²SCAN+rVV10's least direct gap, at the zone-boundary point k = (0.5, 0, 0), is weak: its Kane energy 2|p|²/m is 0.77 eV, as a mean over polarisations. Several states lie at each end, and the Kane energy is summed over those at one end. The first transition at that point whose mean Kane energy is 1 eV or more lies 0.10 eV higher. But absorption is strong just above that gap, so the transition across the least direct gap doesn't describe the edge.", "The polarisations' onsets lie close together: their spread, from where one reaches 1 per μm to where all do, is 0.05 eV.", "Up to 12 eV, the mean ε₂, smoothed by 0.1 eV, has peaks of 4.9 at 5.0 eV, 4.3 at 6.2 eV, 1.1 at 7.6 eV and 1.3 at 8.5 eV.", "The onsets share the error of HSE06's gap. In our tests on crystals other than halides to which it gave 4 to 6 eV, HSE06 missed 14 measured band gaps by 0.4 eV on average, nearly always too narrow, and 28 edges of absorption by as much, either way."]}, "run_times": {"this_property": ["HSE06 single point with band energies (80 atoms, 8 k-points, bands at 4 k-points): 44 s on 32 vCPUs (AMD EPYC).", "r²SCAN+rVV10 single point with independent-particle optics (80 atoms, 20 k-points, 402 bands, k·p interpolation between the k-points): 2.8 min on 16 vCPUs (Intel Xeon).", "r²SCAN+rVV10 single point with independent-particle optics (80 atoms, 20 k-points, 1 k-point for the optics, 125 empty bands): 63 s on 16 vCPUs (AMD EPYC).", "Together these used 84 vCPU-minutes."]}}